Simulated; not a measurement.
{"formula": "GeF3", "space_group": "Fm-3m", "property": "point defect", "of": {"defect": "Ge vacancy", "site_is_one_of": [["Ge", "4a", 0, 0, 0], ["Ge", "4b", 0.5, 0.5, 0.5]]}, "method": {"name": "r²SCAN supercell at one k-point, searched from several starting structures in PBEsol, corrected for its size, and set against HSE06's band edges", "program": "VASP 6.6.1, with our DFT code for the band edges and the permittivity, and pydefect 0.10.1 for the correction"}, "notes": ["The remaining notes are on the crystal's structure and ground state.", "The gap of a halide in r²SCAN is typically 25 to 35% too narrow, by our tests."], "caution": "Some of these results are doubtful; see the notes after them.", "values": {"stable_charges": null, "transition_levels": null, "formation_energy_with_fermi_level_at_valence_band_top_eV": null, "formation_energy_with_fermi_level_in_mid_gap_eV": null}, "structure": {"cell": {"a": 8.053}, "sites": [["Ge", "4a", 0, 0, 0], ["Ge", "4b", 0.5, 0.5, 0.5], ["F", "24e", 0.2241, 0, 0]], "relaxed_in": "r²SCAN", "starting_structure": "a calculated one, made by putting other elements into a structure from the Materials Project or the Crystallography Open Database and relaxing it with the learned potential PET-OMat"}, "ground_state": {"method": "r²SCAN", "program": "our DFT code", "energy_above_hull_meV_per_atom": 34, "magnetic_order": "none"}, "notes_on_the_results": {"notes": ["Charges from +2 to −2 were calculated, in a supercell of 48 atoms whose images lie 9.9 Å apart. There, at one mean-value k-point, away from Γ, VASP relaxed 15 defect structures with PBEsol, and then, with r²SCAN, the best at each charge that the defect held. A relaxation stops, often at its first step in the second functional, once it is predicted to gain under 4 meV more in the first or 8 meV in the second, and that gain is counted. One that runs out of steps may have up to 50 meV left. The size correction (after Kumagai and Oba) uses a static permittivity of 21.", "The band edges are HSE06's, by our DFT code, 5.2 eV apart. Aligned by the mean electrostatic potential, HSE06's valence-band top lies 0.52 eV below r²SCAN's, and its conduction-band bottom 0.36 eV above r²SCAN's, whose gap is 4.27 eV with the supercell's settings. Unless it is said below, a deep level stays put while those edges move, so its depth changes by that edge's shift.", "The defect's levels aren't settled, since at a charge of +2, +1, 0 and −1 the whole cell rearranged. Started from the same rearrangement, the perfect supercell gains nothing that matters in PBEsol, so the rearrangement is the defect's own, and reaches too far for this cell.", "The study goes on without counting those runs of the defect, so none of the numbers below is settled. That leaves no calculated state at a charge of +2, +1, 0 and −1, though one there may be stable. It may lie far lower, so any formation energy below may be far too high, and any charge beyond those that were calculated is a guess. As the Fermi level rises through the gap, the defect's charge goes from 0 to −1, then −2. (0/−1) isn't settled: at a charge of 0, a state that holds its hole may be missing. (−1/−2) isn't settled: at a charge of −1, a state that holds its hole may be missing. It isn't known whether the defect can turn positive.", "At a charge of −2, its 6 nearest F (at first 2.22 Å away) move about 0.05 Å outwards.", "Formation energy, not settled: 1.23 eV with the Fermi level in mid-gap (6.18 eV or less at the valence-band top and −3.93 eV at the conduction-band bottom), under the conditions of growth that favour the defect most, with a chemical potential, counted from the element at 0 K, of −0.92 eV for Ge, in equilibrium with solid Ge₃F₈ from the Materials Project and solid GeF₄ from our own calculations. Where the energy is below zero, the defect would form until it had moved the Fermi level. These energies put the crystal 34 meV per atom above its competing phases of other formulas, so it is taken as level with them, which narrows the chemical potentials' range or fixes them.", "At a charge of +2, +1, 0 and −2 at least one starting structure didn't settle, or rearranged the whole cell, and is left out. It didn't settle on every site, so a lower one may have been missed.", "These further numbers aren't settled. States at a charge of +2, +1, 0 and −1 aren't counted, since the whole cell rearranged. If they are counted, then by r²SCAN's own states, at +2, +1, 0, −1 and −2, the metastable (−1/−2) lies 1.45 eV above the valence-band top, (+2/0) lies 2.32 eV above the valence-band top, (0/−2) lies 2.51 eV above the valence-band top, the metastable (0/−1) lies 1.58 eV below the conduction-band bottom, the uncounted state at a charge of +1 misses being stable by 0.94 eV and the uncounted state at a charge of −1 misses being stable by 1.07 eV.", "The remaining notes are on the crystal's structure and ground state.", "Only estimates put some other structures of this formula higher, so one may still be lower. They rest partly on a stored DFT result in our DFT code's r²SCAN+rVV10, shifted by a fit to the scale of our DFT code's r²SCAN, and partly on a structure that a learned potential relaxed, and DFT didn't."], "on_the_method": {"known_error": "This sort of defect wasn't checked systematically, but donors' levels deeper than 0.1 eV were 0.4 eV from measured ones on average, and anion vacancies' 0.6 eV; formation energies were 0.5 eV off for Schottky and Frenkel pairs, nearly all in halides, and a like calculation of neutral oxygen vacancies was 0.8 eV off."}}, "run_times": {"this_property": ["Our DFT code, r²SCAN single point, 2 runs (8 atoms): 3 s (4×4×4 k-mesh) and 7 s (7×7×7 k-mesh) on 4 vCPUs.", "Our DFT code, HSE06 single point (8 atoms, 4×4×4 k-mesh): 8 s on 16 vCPUs (Intel Xeon).", "Our DFT code, r²SCAN single point with band energies (8 atoms, 5×5×5 k-mesh, bands at 4 k-points): 11 s on 4 vCPUs (Intel Xeon).", "Our DFT code, r²SCAN DFPT Γ-point phonons, permittivity and Born charges with their ground state (8 atoms, 4×4×4 k-mesh, further k-points of its own for the field's response): 16 s on 4 vCPUs (AMD EPYC 9R45).", "pydefect, finite-size charge corrections, 15 runs: 2 to 3 s each on 4 vCPUs (AMD EPYC), summing to 34 s.", "Its runs, timed or not, include those on the perfect crystal, and any on an element, but not those behind its hull of competing phases."]}}